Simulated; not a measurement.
{"formula": "Nb2O5", "space_group": "P1", "property": "electric field gradients and quadrupole couplings", "method": {"name": "r²SCAN", "program": "dft", "known_error": "In our tests on 74 crystals, 83 quadrupole couplings of various elements lay typically 10% from the measured ones, and within 25% four times in five, though small ones can be far off."}, "notes": ["The gradients are for atoms at rest. Vzz is the tensor's principal value of largest size. A coupling is the size of eQVzz/h, for the isotope's tabulated quadrupole moment Q (Stone, IAEA, INDC(NDS)-0833, 2021). A site's number counts its element's sites in the structure's order.", "The remaining notes are on the crystal's structure and ground state.", "The gap in r²SCAN is typically 20 to 30% too narrow, by our tests."], "caution": "Some of these results are doubtful; see the notes after them.", "structure": {"cell": {"a": 3.809, "b": 14.487, "c": 15.202, "alpha": 104.89, "beta": 97.24, "gamma": 97.51}, "sites": [["Nb", "1a", 0, 0, 0], ["Nb", "1a", 0.008, 0.8072, 0.262], ["Nb", "1a", 0.0754, 0.6235, 0.5349], ["Nb", "1a", 0.1689, 0.0757, 0.2613], ["Nb", "1a", 0.2097, 0.8895, 0.5351], ["Nb", "1a", 0.3432, 0.1587, 0.5313], ["Nb", "1a", 0.423, 0.1159, 0.7341], ["Nb", "1a", 0.5553, 0.3851, 0.7303], ["Nb", "1a", 0.6019, 0.1988, 0.0042], ["Nb", "1a", 0.688, 0.651, 0.7304], ["Nb", "1a", 0.7101, 0.4674, 0.0036], ["Nb", "1a", 0.768, 0.2745, 0.2655], ["Nb", "1a", 0.8255, 0.9214, 0.733], ["Nb", "1a", 0.8357, 0.7285, -0.0005], ["Nb", "1a", 0.928, 0.5461, 0.266], ["Nb", "1a", 0.9405, 0.3532, 0.5325], ["O", "1a", 0.0117, 0.481, 0.5476], ["O", "1a", 0.0267, 0.3696, 0.6881], ["O", "1a", 0.0755, 0.1592, 0.9925], ["O", "1a", 0.0913, 0.0523, 0.1314], ["O", "1a", 0.1092, 0.9524, 0.2643], ["O", "1a", 0.1387, 0.871, 0.4155], ["O", "1a", 0.1511, 0.7612, 0.5462], ["O", "1a", 0.1703, 0.6519, 0.6942], ["O", "1a", 0.2131, 0.4517, 0.9858], ["O", "1a", 0.2555, 0.2392, 0.2746], ["O", "1a", 0.2619, 0.1178, 0.4089], ["O", "1a", 0.3082, 0.0476, 0.5731], ["O", "1a", 0.3274, 0.9517, 0.7067], ["O", "1a", 0.3563, 0.7397, 0.9881], ["O", "1a", 0.4061, 0.5345, 0.2771], ["O", "1a", 0.4386, 0.3228, 0.5587], ["O", "1a", 0.4579, 0.227, 0.6925], ["O", "1a", 0.5049, 0.1567, 0.8565], ["O", "1a", 0.5127, 0.0353, 0.9908], ["O", "1a", 0.5456, 0.8228, 0.2799], ["O", "1a", 0.5936, 0.6226, 0.571], ["O", "1a", 0.614, 0.5133, 0.7192], ["O", "1a", 0.6228, 0.4037, 0.85], ["O", "1a", 0.6622, 0.3221, 1.0011], ["O", "1a", 0.677, 0.2222, 0.134], ["O", "1a", 0.6936, 0.1153, 0.273], ["O", "1a", 0.7388, 0.905, 0.5773], ["O", "1a", 0.7534, 0.7935, 0.7177], ["O", "1a", 0.7692, 0.695, 0.8523], ["O", "1a", 0.7851, 0.5934, 0.9846], ["O", "1a", 0.8139, 0.5069, 0.1333], ["O", "1a", 0.8325, 0.3995, 0.2702], ["O", "1a", 0.8555, 0.3051, 0.4093], ["O", "1a", 0.869, 0.1975, 0.5442], ["O", "1a", 0.8972, 0.0771, 0.7213], ["O", "1a", 0.9118, 0.9694, 0.8561], ["O", "1a", 0.9329, 0.8749, 0.9952], ["O", "1a", 0.9397, 0.7677, 0.1322], ["O", "1a", 0.9814, 0.6812, 0.2809], ["O", "1a", 0.9927, 0.5796, 0.4129]], "relaxed_in": "r²SCAN", "starting_structure": "a calculated one from the Materials Project"}, "values": {"sites": {"Nb1": {"Vzz_1e21_V_per_m2": 1.89, "asymmetry": 0.49, "Vzz_axis": "at 35° to its shortest bond (to O)", "isotope": "93Nb", "quadrupole_coupling_size_MHz": 14.7, "highest_NQR_line_MHz": 2.39}, "Nb2": {"Vzz_1e21_V_per_m2": -12.1, "asymmetry": 0.76, "Vzz_axis": "towards a neighbouring O", "isotope": "93Nb", "quadrupole_coupling_size_MHz": 93.4, "highest_NQR_line_MHz": 14.8}, "Nb3": {"Vzz_1e21_V_per_m2": 2.28, "asymmetry": 0.72, "Vzz_axis": "at 61° to its shortest bond (to O)", "isotope": "93Nb", "quadrupole_coupling_size_MHz": 17.7, "highest_NQR_line_MHz": 2.82}, "Nb4": {"Vzz_1e21_V_per_m2": 2.91, "asymmetry": 0.08, "Vzz_axis": "at 54° to its shortest bond (to O)", "isotope": "93Nb", "quadrupole_coupling_size_MHz": 22.5, "highest_NQR_line_MHz": 3.75}, "Nb5": {"Vzz_1e21_V_per_m2": 4.34, "asymmetry": 0.42, "Vzz_axis": "at 29° to its shortest bond (to O)", "isotope": "93Nb", "quadrupole_coupling_size_MHz": 33.6, "highest_NQR_line_MHz": 5.52}, "Nb6": {"Vzz_1e21_V_per_m2": 6.95, "asymmetry": 0.18, "Vzz_axis": "at 66° to its shortest bond (to O)", "isotope": "93Nb", "quadrupole_coupling_size_MHz": 53.8, "highest_NQR_line_MHz": 8.94}, "Nb7": {"Vzz_1e21_V_per_m2": 6.96, "asymmetry": 0.17, "Vzz_axis": "at 66° to its shortest bond (to O)", "isotope": "93Nb", "quadrupole_coupling_size_MHz": 53.9, "highest_NQR_line_MHz": 8.96}, "Nb8": {"Vzz_1e21_V_per_m2": 4.34, "asymmetry": 0.42, "Vzz_axis": "at 29° to its shortest bond (to O)", "isotope": "93Nb", "quadrupole_coupling_size_MHz": 33.6, "highest_NQR_line_MHz": 5.51}, "Nb9": {"Vzz_1e21_V_per_m2": 2.91, "asymmetry": 0.06, "Vzz_axis": "at 54° to its shortest bond (to O)", "isotope": "93Nb", "quadrupole_coupling_size_MHz": 22.6, "highest_NQR_line_MHz": 3.76}, "Nb10": {"Vzz_1e21_V_per_m2": 2.29, "asymmetry": 0.72, "Vzz_axis": "at 61° to its shortest bond (to O)", "isotope": "93Nb", "quadrupole_coupling_size_MHz": 17.7, "highest_NQR_line_MHz": 2.83}, "Nb11": {"Vzz_1e21_V_per_m2": -12.1, "asymmetry": 0.75, "Vzz_axis": "towards a neighbouring O", "isotope": "93Nb", "quadrupole_coupling_size_MHz": 93.9, "highest_NQR_line_MHz": 14.9}, "Nb12": {"Vzz_1e21_V_per_m2": 1.87, "asymmetry": 0.5, "Vzz_axis": "at 35° to its shortest bond (to O)", "isotope": "93Nb", "quadrupole_coupling_size_MHz": 14.4, "highest_NQR_line_MHz": 2.36}, "Nb13": {"Vzz_1e21_V_per_m2": -4.63, "asymmetry": 0.66, "Vzz_axis": "at 37° to its shortest bond (to O)", "isotope": "93Nb", "quadrupole_coupling_size_MHz": 35.8, "highest_NQR_line_MHz": 5.75}, "Nb14": {"Vzz_1e21_V_per_m2": -12.5, "asymmetry": 0.36, "Vzz_axis": "towards a neighbouring O", "isotope": "93Nb", "quadrupole_coupling_size_MHz": 96.4, "highest_NQR_line_MHz": 15.9}, "Nb15": {"Vzz_1e21_V_per_m2": -12.4, "asymmetry": 0.36, "Vzz_axis": "towards a neighbouring O", "isotope": "93Nb", "quadrupole_coupling_size_MHz": 96.2, "highest_NQR_line_MHz": 15.9}, "Nb16": {"Vzz_1e21_V_per_m2": -4.61, "asymmetry": 0.66, "Vzz_axis": "at 37° to its shortest bond (to O)", "isotope": "93Nb", "quadrupole_coupling_size_MHz": 35.6, "highest_NQR_line_MHz": 5.72}, "O1": {"Vzz_1e21_V_per_m2": -2.78, "asymmetry": 0.46, "isotope": "17O", "quadrupole_coupling_size_MHz": 1.72, "highest_NQR_line_MHz": 0.498}, "O2": {"Vzz_1e21_V_per_m2": 3.65, "asymmetry": 0.91, "isotope": "17O", "quadrupole_coupling_size_MHz": 2.26, "highest_NQR_line_MHz": 0.607}, "O3": {"Vzz_1e21_V_per_m2": 3.5, "asymmetry": 0.4, "isotope": "17O", "quadrupole_coupling_size_MHz": 2.17, "highest_NQR_line_MHz": 0.631}, "O4": {"Vzz_1e21_V_per_m2": -2.31, "asymmetry": 0.64, "isotope": "17O", "quadrupole_coupling_size_MHz": 1.43, "highest_NQR_line_MHz": 0.401}, "O5": {"Vzz_1e21_V_per_m2": -0.65, "asymmetry": 0.87, "isotope": "17O", "quadrupole_coupling_size_MHz": 0.403, "highest_NQR_line_MHz": 0.109}, "O6": {"Vzz_1e21_V_per_m2": -0.6, "asymmetry": 0.83, "isotope": "17O", "quadrupole_coupling_size_MHz": 0.371, "highest_NQR_line_MHz": 0.101}, "O7": {"Vzz_1e21_V_per_m2": 2.44, "asymmetry": 0.79, "isotope": "17O", "quadrupole_coupling_size_MHz": 1.51, "highest_NQR_line_MHz": 0.413}, "O8": {"Vzz_1e21_V_per_m2": 3.32, "asymmetry": 0.24, "isotope": "17O", "quadrupole_coupling_size_MHz": 2.06, "highest_NQR_line_MHz": 0.61}, "O9": {"Vzz_1e21_V_per_m2": 1.83, "asymmetry": 0.68, "isotope": "17O", "quadrupole_coupling_size_MHz": 1.13, "highest_NQR_line_MHz": 0.316}, "O10": {"Vzz_1e21_V_per_m2": 3.3, "asymmetry": 0.4, "isotope": "17O", "quadrupole_coupling_size_MHz": 2.04, "highest_NQR_line_MHz": 0.595}, "O11": {"Vzz_1e21_V_per_m2": -0.68, "asymmetry": 0.42, "isotope": "17O", "quadrupole_coupling_size_MHz": 0.419, "highest_NQR_line_MHz": 0.122}, "O12": {"Vzz_1e21_V_per_m2": 1.98, "asymmetry": 0.02, "isotope": "17O", "quadrupole_coupling_size_MHz": 1.22, "highest_NQR_line_MHz": 0.367}, "O13": {"Vzz_1e21_V_per_m2": -2.59, "asymmetry": 0.96, "isotope": "17O", "quadrupole_coupling_size_MHz": 1.6, "highest_NQR_line_MHz": 0.427}, "O14": {"Vzz_1e21_V_per_m2": -1.53, "asymmetry": 0.85, "isotope": "17O", "quadrupole_coupling_size_MHz": 0.949, "highest_NQR_line_MHz": 0.257}, "O15": {"Vzz_1e21_V_per_m2": -1.57, "asymmetry": 0.83, "isotope": "17O", "quadrupole_coupling_size_MHz": 0.974, "highest_NQR_line_MHz": 0.265}, "O16": {"Vzz_1e21_V_per_m2": -2.6, "asymmetry": 0.96, "isotope": "17O", "quadrupole_coupling_size_MHz": 1.61, "highest_NQR_line_MHz": 0.428}, "O17": {"Vzz_1e21_V_per_m2": 1.98, "asymmetry": 0.02, "isotope": "17O", "quadrupole_coupling_size_MHz": 1.22, "highest_NQR_line_MHz": 0.367}, "O18": {"Vzz_1e21_V_per_m2": -0.67, "asymmetry": 0.42, "isotope": "17O", "quadrupole_coupling_size_MHz": 0.418, "highest_NQR_line_MHz": 0.121}, "O19": {"Vzz_1e21_V_per_m2": 3.3, "asymmetry": 0.39, "isotope": "17O", "quadrupole_coupling_size_MHz": 2.04, "highest_NQR_line_MHz": 0.596}, "O20": {"Vzz_1e21_V_per_m2": 1.8, "asymmetry": 0.7, "isotope": "17O", "quadrupole_coupling_size_MHz": 1.12, "highest_NQR_line_MHz": 0.31}, "O21": {"Vzz_1e21_V_per_m2": 3.32, "asymmetry": 0.24, "isotope": "17O", "quadrupole_coupling_size_MHz": 2.06, "highest_NQR_line_MHz": 0.61}, "O22": {"Vzz_1e21_V_per_m2": 2.44, "asymmetry": 0.8, "isotope": "17O", "quadrupole_coupling_size_MHz": 1.51, "highest_NQR_line_MHz": 0.413}, "O23": {"Vzz_1e21_V_per_m2": -0.6, "asymmetry": 0.82, "isotope": "17O", "quadrupole_coupling_size_MHz": 0.37, "highest_NQR_line_MHz": 0.101}, "O24": {"Vzz_1e21_V_per_m2": -0.64, "asymmetry": 0.85, "isotope": "17O", "quadrupole_coupling_size_MHz": 0.398, "highest_NQR_line_MHz": 0.108}, "O25": {"Vzz_1e21_V_per_m2": -2.32, "asymmetry": 0.64, "isotope": "17O", "quadrupole_coupling_size_MHz": 1.43, "highest_NQR_line_MHz": 0.403}, "O26": {"Vzz_1e21_V_per_m2": 3.51, "asymmetry": 0.4, "isotope": "17O", "quadrupole_coupling_size_MHz": 2.17, "highest_NQR_line_MHz": 0.632}, "O27": {"Vzz_1e21_V_per_m2": 3.65, "asymmetry": 0.91, "isotope": "17O", "quadrupole_coupling_size_MHz": 2.26, "highest_NQR_line_MHz": 0.607}, "O28": {"Vzz_1e21_V_per_m2": -2.78, "asymmetry": 0.46, "isotope": "17O", "quadrupole_coupling_size_MHz": 1.72, "highest_NQR_line_MHz": 0.498}, "O29": {"Vzz_1e21_V_per_m2": -0.75, "asymmetry": 0.95, "isotope": "17O", "quadrupole_coupling_size_MHz": 0.465, "highest_NQR_line_MHz": 0.124}, "O30": {"Vzz_1e21_V_per_m2": -2.37, "asymmetry": 0.55, "isotope": "17O", "quadrupole_coupling_size_MHz": 1.47, "highest_NQR_line_MHz": 0.419}, "O31": {"Vzz_1e21_V_per_m2": -2.32, "asymmetry": 0.87, "isotope": "17O", "quadrupole_coupling_size_MHz": 1.43, "highest_NQR_line_MHz": 0.387}, "O32": {"Vzz_1e21_V_per_m2": 0.37, "asymmetry": 0.9, "isotope": "17O", "quadrupole_coupling_size_MHz": 0.23, "highest_NQR_line_MHz": 0.062}, "O33": {"Vzz_1e21_V_per_m2": -2.84, "asymmetry": 0.41, "isotope": "17O", "quadrupole_coupling_size_MHz": 1.76, "highest_NQR_line_MHz": 0.511}, "O34": {"Vzz_1e21_V_per_m2": -4.52, "asymmetry": 0.91, "isotope": "17O", "quadrupole_coupling_size_MHz": 2.8, "highest_NQR_line_MHz": 0.751}, "O35": {"Vzz_1e21_V_per_m2": -4.52, "asymmetry": 0.91, "isotope": "17O", "quadrupole_coupling_size_MHz": 2.8, "highest_NQR_line_MHz": 0.752}, "O36": {"Vzz_1e21_V_per_m2": -2.83, "asymmetry": 0.41, "isotope": "17O", "quadrupole_coupling_size_MHz": 1.75, "highest_NQR_line_MHz": 0.51}, "O37": {"Vzz_1e21_V_per_m2": 0.39, "asymmetry": 0.88, "isotope": "17O", "quadrupole_coupling_size_MHz": 0.242, "highest_NQR_line_MHz": 0.065}, "O38": {"Vzz_1e21_V_per_m2": -2.33, "asymmetry": 0.85, "isotope": "17O", "quadrupole_coupling_size_MHz": 1.44, "highest_NQR_line_MHz": 0.391}, "O39": {"Vzz_1e21_V_per_m2": -2.38, "asymmetry": 0.56, "isotope": "17O", "quadrupole_coupling_size_MHz": 1.47, "highest_NQR_line_MHz": 0.419}, "O40": {"Vzz_1e21_V_per_m2": -0.76, "asymmetry": 0.98, "isotope": "17O", "quadrupole_coupling_size_MHz": 0.468, "highest_NQR_line_MHz": 0.124}}}, "ground_state": {"method": "r²SCAN", "program": "dft", "energy_above_hull_meV_per_atom": 0, "magnetic_order": "none"}, "notes_on_the_results": {"notes": ["By Löwdin's projections, Nb11's d orbitals hold 2.96 electrons, and dxy + dx²−y² − (dxz + dyz)/2 − dz² is −0.12, with z along the axis of Vzz; Nb14's d orbitals hold 2.95 electrons, and dxy + dx²−y² − (dxz + dyz)/2 − dz² is −0.13, with z along the axis of Vzz; Nb15's d orbitals hold 2.95 electrons, and dxy + dx²−y² − (dxz + dyz)/2 − dz² is −0.13, with z along the axis of Vzz. These counts move charge from anions to cations, so they compare only between sites with like neighbours, and to about 0.03 electron. A positive imbalance makes Vzz more positive, but uneven p orbitals, which aren't counted, often outweigh it.", "Where the asymmetry is near 1, Vzz's sign and axis say little."]}, "run_times": {"this_property": ["r²SCAN single point with electric field gradients (56 atoms, 56 k-points): 85 s on 16 vCPUs (AMD EPYC).", "r²SCAN single point (56 atoms, 56 k-points): 2.0 min on 16 vCPUs (AMD EPYC).", "Together these used 55 vCPU-minutes."]}}